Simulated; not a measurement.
{"formula": "Nb3SiTe6", "space_group": "Pnma", "property": "orbital make-up of the electronic states", "method": {"name": "r²SCAN+rVV10, with Löwdin's projections of the states", "program": "our DFT code", "known_error": "In our tests on 61 crystals, our DFT code and VASP agreed within 0.05 eV on a centre and 1 point on a share nine times in ten, but another choice of orbitals often changes a share by 10 to 60% of itself, and typically moves a centre by 0.1 eV, or by 0.3 for an early metal's d and 0.7 for a metal's p."}, "notes": ["Our DFT code projects the states on free atoms' orbitals, made orthogonal by Löwdin's method, and our own script averages over energy, so counts and shares are approximate.", "A shell's centre is the mean energy of the middle 80% of its filled states, over all its element's atoms, and its marks are the means around their 10% and 90% points. Its count includes its share of the bonds, so a formally empty shell has one too.", "Energies are from the Fermi level, and states are counted down to −17 eV. A shell may have gaps between its marks, so its centre is a mean and needn't be a level. Weight in a distant band can pull a mark far out, and the centre too.", "Densities of states are of both spins, and are converged to about 5%, except beside narrow peaks and in dips. Those at the Fermi level are averaged over about 0.1 eV, so beside a steep edge they take in its tail.", "The rest of the states lies in shells that aren't named, such as most elements' outer s, or in no orbital, as between the atoms. Most metals' empty p shells aren't projected on, so their neighbours' counts and shares take in part of that weight.", "These states are calculated without spin–orbit coupling, which would split Te 5p."], "caution": "The crystal's structure or ground state is in some doubt; see the notes after the results.", "values": {"filled_shells": {"Nb 4d": {"electrons_per_atom": 4.4, "centre_eV": -2.22, "lower_mark_eV": null, "upper_mark_eV": -0.4}, "Si 3p": {"electrons_per_atom": 2.7, "centre_eV": null, "lower_mark_eV": null, "upper_mark_eV": -1.6}, "Te 5s": {"electrons_per_atom": 1.8, "centre_eV": -11.14, "lower_mark_eV": -12.4, "upper_mark_eV": -6.3}, "Te 5p": {"electrons_per_atom": 4.1, "centre_eV": -2.84, "lower_mark_eV": -5.2, "upper_mark_eV": -1.0}}, "states_at_the_fermi_level_per_eV_per_atom": 0.35, "mean_states_per_eV_per_atom_in_ranges_from_the_fermi_level": {"−1.5 to 0 eV": 0.75, "−0.3 to 0 eV": 0.5, "0 to 0.3 eV": 0.24, "0 to 1.5 eV": 0.17}, "shares_at_the_fermi_level_percent": {"Nb 4d": 70, "Te 5p": 24, "Te 5s": 2, "Si 3p": 1, "the rest": 3}, "states_at_the_fermi_level_per_eV_per_atom_of_its_element": {"Nb 4d": 0.82, "Si 3p": 0.037, "Te 5s": 0.01, "Te 5p": 0.14}}, "structure": {"cell": {"a": 6.382, "b": 14.154, "c": 11.582}, "sites": [["Nb", "4c", 0.0294, 0.25, 0.1883], ["Nb", "4c", 0.3047, 0.25, 0.5319], ["Nb", "4c", 0.333, 0.25, 0.8361], ["Si", "4c", 0.4244, 0.25, 0.0748], ["Te", "8d", 0.1462, 0.1219, 0.9989], ["Te", "8d", 0.1529, 0.1165, 0.6824], ["Te", "8d", 0.201, 0.1184, 0.3449]], "relaxed_in": "r²SCAN+rVV10", "starting_structure": "a measured one from the Crystallography Open Database"}, "ground_state": {"method": "r²SCAN+rVV10", "program": "our DFT code", "energy_above_hull_meV_per_atom": 0, "magnetic_order": "ferromagnetic", "kind_of_order_is_decided_in_this_method": false}, "notes_on_the_results": {"notes": ["Part of Si 3p lies far down, among the s bands, which pull its lower mark down to −11.0 eV, and can pull its centre too, which comes out at −4.26 eV, so neither is given as a value.", "Part of Nb 4d lies far down, among the s bands, which pull its lower mark down to −6.8 eV, so that isn't given as a value.", "Within 1.5 eV of the Fermi level the density of states, per eV and atom and averaged over about 0.1 eV, is highest (1.10) at the lower end of that range. Within 1.5 eV of the Fermi level it is lowest (0.004) at +0.75 eV.", "The remaining notes are on the crystal's structure and ground state.", "The magnetic order is undecided, since the lowest states are too close to rank with confidence. DFT often gives a metal weak moments that the real one lacks, so this one's may not be real."]}, "run_times": {"this_property": ["Our DFT code, r²SCAN+rVV10 single point with density of states (40 atoms, 54 k-points, 330-point k-mesh for the density of states, spin-polarised): 10 min on 16 vCPUs (AMD EPYC)."]}}